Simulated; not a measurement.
{"formula": "HfRh6As4", "space_group": "P-6m2", "property": "electric field gradients and quadrupole couplings", "method": {"name": "r²SCAN", "program": "dft", "known_error": "In our tests on 74 crystals, 83 quadrupole couplings of various elements lay typically 10% from the measured ones, and within 25% four times in five, though small ones can be far off."}, "notes": ["The gradients are for atoms at rest. Vzz is the tensor's principal value of largest size. A coupling is the size of eQVzz/h, for the isotope's tabulated quadrupole moment Q (Stone, IAEA, INDC(NDS)-0833, 2021). A site's number counts its element's sites in the structure's order.", "Spin–orbit coupling is left out, which can move the gradients at and beside Hf. In our tests it moved some heavy elements' by next to nothing, and Bi's in Bi₂Se₃ by over half."], "caution": "Some of these results are doubtful; see the notes after them.", "values": {"sites": {"Hf": {"Vzz_1e21_V_per_m2": -9.89, "asymmetry": 0.0, "isotope": "177Hf", "quadrupole_coupling_size_MHz": 806, "highest_NQR_line_MHz": 173}, "Rh1": {"Vzz_1e21_V_per_m2": -0.24, "asymmetry": 0.76}, "Rh2": {"Vzz_1e21_V_per_m2": 1.11, "asymmetry": 0.42}, "As1": {"Vzz_1e21_V_per_m2": -2.25, "asymmetry": 0.0, "Vzz_axis": "along c", "isotope": "75As", "quadrupole_coupling_size_MHz": 16.9, "highest_NQR_line_MHz": 8.45}, "As2": {"Vzz_1e21_V_per_m2": -7.6, "asymmetry": 0.67, "Vzz_axis": "at right angles to c", "isotope": "75As", "quadrupole_coupling_size_MHz": 57.2, "highest_NQR_line_MHz": 30.6}}}, "structure": {"cell": {"a": 7.265, "c": 3.673}, "sites": [["Hf", "1a", 0, 0, 0], ["Rh", "3j", 0.5322, 0.4678, 0], ["Rh", "3k", 0.1858, 0.8142, 0.5], ["As", "1c", "1/3", "2/3", 0], ["As", "3k", 0.811, 0.189, 0.5]], "relaxed_in": "r²SCAN", "starting_structure": "a calculated one, made by putting other elements into a structure from the Materials Project or the Crystallography Open Database and relaxing it with the learned potential PET-OMat"}, "ground_state": {"method": "r²SCAN", "program": "dft", "energy_above_hull_meV_per_atom": 79, "magnetic_order": "none"}, "notes_on_the_results": {"notes": ["By Löwdin's projections, As1's p orbital along the axis of Vzz holds 1.22 electrons, and the two across it 1.16 each on average; As2's p orbital along the axis of Vzz holds 1.19 electrons, and the two across it 1.15 each on average. These counts move charge from anions to cations, so they compare only between sites with like neighbours, and to about 0.03 electron. In our tests an imbalance of under 0.2 electron followed the gradient poorly.", "At Hf, Rh1 and Rh2, a coarser mesh of k-points may change the gradient by up to a quarter, or by 0.04 × 10²¹ V/m² where it is small."]}, "run_times": {"this_property": ["r²SCAN single point with electric field gradients, 2 runs (11 atoms): 36 s (686 k-points) and 54 s (1,377 k-points) on 4 vCPUs (AMD EPYC).", "r²SCAN single point (11 atoms, 686 k-points): 49 s on 4 vCPUs (AMD EPYC).", "Together these used 9.3 vCPU-minutes."]}}